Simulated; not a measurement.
{"molecule": "GeCl3(StBu)", "what": "The cross section and rate for the ionisation of (tert-butanethiolato)trichlorogermane by electrons, with its polarisability, in the gas", "formula": "C4H9Cl3GeS", "ligands": {"StBu": "tert-butanethiolato"}, "about": "Each species is calculated as one molecule in vacuum, in its lowest form found. Molecules are chosen to fill series, and some have never been made.", "series": ["The ions of MCl3(StBu), in the gas", "The ions of GeCl3X, in the gas"], "method": {"structure": "The lowest form found of the neutral, a singlet, from starts that the learned potential OrbMol-v2 proposed. It was relaxed in ωB97X-D3(BJ), in PySCF.", "cross_section": "The binary-encounter-Bethe (BEB) model of Kim and Rudd (Phys. Rev. A 50, 3954), a formula with no fitted constant, on the binding and kinetic energies of Hartree–Fock orbitals from PySCF 2.15.1. Those are in def2-TZVP. The level with the largest share (95%) of the orbital that ωB97X-D3(BJ)'s ion lacks is moved to ωB97M-V's vertical ionisation energy, as is any that lies above that, and the others keep Hartree–Fock's energies, which are often too deep. The rates depend strongly on those levels, so they're rougher than the peak. It's the total over all the ions that a collision gives, but leaves out excitation followed by autoionisation. Orbitals of like energies are listed together. Atoms beyond Ne have that basis uncontracted, and SBKJC core potentials, after Huo and Kim (Chem. Phys. Lett. 319, 576). Ionisation from those cores is left out.", "on_G₀W₀'s_levels": "The same sum, on ωB97X-D3(BJ)'s orbitals in that basis, with their binding energies from PySCF's G₀W₀ (density-fitted, by analytic continuation), and with no level moved. Each estimates a band of the photoelectron spectrum, without spin–orbit coupling, though beyond about 20 eV a real band often breaks up into satellites. Levels that DFT puts deeper than 40 eV only keep DFT's energies, and are marked so. A level's make-up is Löwdin's, in the free atoms' orbitals.", "dipole_and_polarisability": "ωB97M-V without its VV10 term, in PySCF, with all electrons in x2c-TZVPPall and diffuse functions. The polarisability is the electronic part alone, from the dipole in small static fields."}, "checks_against_measurements": ["On 13 measured peak cross sections of main-group molecules (etchants, CO2 and halides of Si, Ga, Ge and Sn), BEB on Hartree–Fock's levels is off by a mean of 1.54 Å² (20.6%), and it misses the limits that were set beforehand (20% in values, 50% in their differences, and 85% of those with the right sign). Its mean signed error is -9.8%, and its largest is 3.71 Å². Its differences between related molecules are 38% off, and 10 of the 11 that are clearly not zero have the right sign. On those 13, BEB on G₀W₀'s levels is off by 22.7%, and misses the limits too. On 7 more (alcohols, oxides of nitrogen and C2H2), which are too few to judge, the two are off by 12.5% and 20.6%, or 16.1% and 19.5% with a rough value for SiMe4.", "The rates, and the cross sections away from the peak, aren't checked.", "On 240 measured photoelectron bands up to 20 eV, of 50 small closed-shell molecules with no metal (matched in order), G₀W₀ is off by a mean of 0.24 eV (1.6%) and at most 1.0 eV, which passes the limit of 3% that was set beforehand. On 58 measured first bands of closed shells, many with heavy atoms, G₀W₀ is off by a mean of 0.15 eV (1.3%) and at most 0.5 eV, which passes the limit of 3% that was set beforehand. Radicals' aren't checked.", "On 16 measured polarisabilities (of hydrides, halides, three metallocenes and OsO4), ωB97M-V is off by a mean of 0.31 Å³ (3.6%), which passes the limit of 6% that was set beforehand, as do its trends. It had no case like this one, so this counts as unchecked."], "vertical_ionisation_energy_eV": {"ωB97M-V": 9.52, "PBE0-D3(BJ)": 9.34, "r²SCAN-D4": 9.25, "B2GP-PLYP-D3(BJ)": 9.47}, "Hartree–Fock_orbitals_[binding_eV,kinetic_eV,electrons]": [[10.5, 21.8, 2, "moved to the ionisation energy"], [11.8, 23.9, 2], [12.4, 27.8, 2], [12.6, 24.7, 6], [13.3, 23.3, 4], [13.7, 31.8, 4], [14.3, 22.6, 2], [14.6, 28.0, 2], [15.1, 22.3, 4], [15.5, 24.5, 4], [17.1, 25.8, 4], [17.3, 22.4, 2], [19.1, 20.6, 2], [20.9, 30.2, 2], [26.0, 34.7, 2], [26.1, 30.6, 2], [26.2, 21.5, 2], [29.7, 14.7, 4], [30.9, 21.7, 4], [306.3, 435.9, 8]], "BEB_cross_section_Å²": {"10 eV": 0.0878, "12 eV": 0.486, "15 eV": 2.61, "20 eV": 8.44, "30 eV": 16.8, "50 eV": 23.7, "70 eV": 25.0, "100 eV": 24.1, "200 eV": 18.8, "500 eV": 10.8, "1000 eV": 6.49}, "its_peak": {"eV": 72, "Å²": 25.0}, "BEB_rate_coefficient_for_Maxwellian_electrons_m³_per_s": {"kT = 2 eV": {"value": 4.2e-16, "with_the_methods'_highest_and_lowest_ionisation_energies": [4.2e-16, 4.6e-16]}, "kT = 3 eV": {"value": 4e-15, "with_the_methods'_highest_and_lowest_ionisation_energies": [4e-15, 4.1e-15]}, "kT = 5 eV": {"value": 2.9e-14, "with_the_methods'_highest_and_lowest_ionisation_energies": [2.9e-14, 3e-14]}, "kT = 10 eV": {"value": 1.6e-13, "with_the_methods'_highest_and_lowest_ionisation_energies": [1.6e-13, 1.7e-13]}}, "on_G₀W₀'s_levels": {"G₀W₀_levels_[binding_eV,kinetic_eV,electrons,make-up]": [[9.8, 22.5, 2, "83% S 3p"], [11.1, 25.1, 2, "43% S 3p, 36% Cl 3p"], [11.8, 25.7, 8, "78% Cl 3p"], [12.4, 23.7, 4, "88% Cl 3p"], [12.8, 31.9, 4, "61% C 2p, 23% H 1s"], [13.5, 26.2, 4, "37% C 2p, 25% H 1s"], [14.2, 23.7, 4, "46% Cl 3p, 24% C 2p"], [14.5, 23.2, 4, "34% C 2p, 29% Cl 3p"], [15.8, 26.2, 4, "64% C 2p, 24% H 1s"], [16.1, 22.6, 2, "47% C 2p"], [17.5, 24.2, 2, "25% Cl 3p, 20% C 2p"], [18.8, 27.5, 2, "20% C 2p"], [22.4, 18.3, 2, "48% S 3s"], [22.9, 35.5, 4, "48% C 2s, 32% H 1s"], [25.0, 14.9, 4, "86% Cl 3s"], [26.2, 26.4, 2, "41% C 2s, 25% Cl 3s"], [26.4, 16.6, 2, "47% Cl 3s"], [280.3, 435.5, 8, "99% C 1s", "DFT's"]], "BEB_cross_section_Å²": {"10 eV": 0.0366, "12 eV": 0.572, "15 eV": 3.79, "20 eV": 10.6, "30 eV": 20.0, "50 eV": 27.2, "70 eV": 28.3, "100 eV": 27.0, "200 eV": 20.8, "500 eV": 11.9, "1000 eV": 7.11}, "its_peak": {"eV": 68, "Å²": 28.3}, "BEB_rate_coefficient_for_Maxwellian_electrons_m³_per_s": {"kT = 2 eV": 5.5e-16, "kT = 3 eV": 5.1e-15, "kT = 5 eV": 3.7e-14, "kT = 10 eV": 2e-13}, "agreement": "Its first level, at 9.78 eV, is 3% above ωB97M-V's vertical ionisation energy. Its peak is 13% above that on Hartree–Fock's levels, and its rate at kT = 3 eV is 30% above theirs."}, "in_ωB97M-V": {"dipole_moment_D": 3.45, "mean_polarisability_Å³": 21.2}, "atoms_in_ωB97X-D3(BJ)_Å": "Ge 0.000 0.000 0.000; Cl -1.495 1.063 -1.066; Cl -0.978 -1.304 1.372; Cl 0.974 -1.273 -1.401; C 1.585 0.484 3.438; C 2.343 0.648 2.119; C 3.522 1.613 2.297; C 2.838 -0.698 1.590; S 1.260 1.517 0.893; H 1.238 1.457 3.815; H 2.254 0.038 4.193; H 0.712 -0.173 3.321; H 4.088 1.727 1.360; H 4.201 1.217 3.070; H 3.179 2.607 2.622; H 3.576 -1.113 2.295; H 3.317 -0.592 0.606; H 2.021 -1.430 1.505", "run_times": ["ωB97X-D3(BJ) relaxations of a neutral species, with its vibrations, and its single points in four functionals and with spin–orbit coupling, and its ions at that structure, its Hartree–Fock orbitals and its dipole in small fields, in PySCF (18 atoms): 1,507 s on 8 vCPUs (AMD EPYC).", "ωB97X-D3(BJ) single points of a neutral and its cation, with the neutral's Hartree–Fock orbitals and G0W0 levels, in PySCF (18 atoms): 363 s on 8 vCPUs (Intel Xeon)."]}